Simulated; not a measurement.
{"series": "Ions by the loss of O from FeOFₙ, in the gas", "what_changes": "the number of F ligands, n", "about": "These values are gathered from the members' own records, and the series may have further members that aren't given here. A pair of members is compared in the methods that have both. The methods disagree on it if two put it in opposite orders, each by more than any stated margin, and it's otherwise too close to tell if one is within that margin. Signs are counted likewise. A percentage is null where the mean size is within the margin. Agreement between methods doesn't show that they're right.", "quantities": [{"quantity": "the threshold at 0 K of dissociative attachment, with the electron on what is lost, in eV", "methods_and_checks": ["A threshold is the least energy that an electron has to bring for the parts at rest, with no barrier or resonance calculated, and a negative one means that the step gives out energy. Single points in PySCF, in a triple-zeta basis with diffuse functions (quadruple zeta for CCSD(T)), on ωB97X-D3(BJ) structures, with a shared spin–orbit shift and, unless the value is vertical, zero-point energy. A member may never have been made. Each ion has the lowest form that any start reached. Other isomers weren't searched for, and may lie lower. Thresholds of attachment aren't checked against measurements."], "members": [{"member": "e⁻ + FeO → Fe + O⁻", "ωB97M-V": 2.34, "PBE0-D3(BJ)": 2.77, "r²SCAN-D4": 3.45, "B2GP-PLYP-D3(BJ)": 1.99, "CCSD(T)": 2.67}, {"member": "e⁻ + FeOF → FeF + O⁻", "note": "ωB97M-V is 0.45 eV from CCSD(T) for this value, so the main value is unsure. The quartet of FeOF lies too close to its sextet to be sure of its spin. Its own record has more doubts.", "ωB97M-V": 2.77, "PBE0-D3(BJ)": 2.9, "r²SCAN-D4": 3.41, "B2GP-PLYP-D3(BJ)": 3.04, "CCSD(T)": 3.22}, {"member": "e⁻ + FeOF2 → FeF2 + O⁻", "note": "ωB97M-V is 0.60 eV from CCSD(T) for this value, so the main value is unsure. CCSD(T) is unsure, since its triples move it by 0.71 eV for this value. Its own record has more doubts.", "ωB97M-V": 0.38, "PBE0-D3(BJ)": 0.73, "r²SCAN-D4": 1.72, "CCSD(T)": 0.99}]}, {"quantity": "the threshold at 0 K of dissociative ionisation, in eV", "methods_and_checks": ["A threshold is the least energy that an electron has to bring for the parts at rest, with no barrier or resonance calculated, and a negative one means that the step gives out energy. Single points in PySCF, in a triple-zeta basis with diffuse functions (quadruple zeta for CCSD(T)), on ωB97X-D3(BJ) structures, with a shared spin–orbit shift and, unless the value is vertical, zero-point energy. A member may never have been made. Each ion has the lowest form that any start reached. Other isomers weren't searched for, and may lie lower. The check that follows covers only the members that are marked as within it. On 16 measured thresholds of dissociative ionisation (of halomethanes, three hydrides and three carbonyls), ωB97M-V is off by a mean of 0.25 eV (2.1%), which passes the limit of 3% that was set beforehand, as do its trends."], "members": [{"member": "e⁻ + FeO → Fe⁺ + O + 2 e⁻", "note": "The methods disagree on the spin of Fe⁺: the quartet is lower in ωB97M-V, by up to 0.13 eV. The relaxed Fe⁺ is taken as the sextet in every method. CCSD(T) is unsure, since its triples move it by 0.89 eV for this value. Its own record has more doubts.", "ωB97M-V": 11.88, "PBE0-D3(BJ)": 11.79, "r²SCAN-D4": 12.68, "B2GP-PLYP-D3(BJ)": 11.16, "CCSD(T)": 11.94}, {"member": "e⁻ + FeOF → FeF⁺ + O + 2 e⁻", "note": "ωB97M-V is 0.56 eV from CCSD(T) for this value, so the main value is unsure. CCSD(T) is unsure, since its triples move it by 0.68 eV for this value. Its own record has more doubts.", "ωB97M-V": 12.31, "PBE0-D3(BJ)": 12.53, "r²SCAN-D4": 13.21, "B2GP-PLYP-D3(BJ)": 12.64, "CCSD(T)": 12.87}, {"member": "e⁻ + FeOF2 → FeF2⁺ + O + 2 e⁻", "note": "CCSD(T) is unsure, since its triples move it by 0.69 eV for this value. The double hybrid lies 0.97 eV outside the other functionals' range for this value. Either side may be wrong, as where one determinant describes a species badly. Its own record has more doubts.", "ωB97M-V": 12.81, "PBE0-D3(BJ)": 12.85, "r²SCAN-D4": 13.59, "B2GP-PLYP-D3(BJ)": 11.84, "CCSD(T)": 13.11}], "agreement": {"margin": 0.05, "all methods": {"on_each_member's_sign": {"agree": 3, "disagree": 0}, "on_each_pair's_order": {"agree": 2, "disagree": 1}}, "PBE0-D3(BJ) against ωB97M-V": {"on_each_member's_sign": {"agree": 3, "disagree": 0}, "on_each_pair's_order": {"agree": 3, "disagree": 0}, "mean_difference": 0.0567, "mean_absolute_difference_as_percent_of_the_mean_size": 0.9, "mean_absolute_difference_in_changes_between_members_as_percent_of_their_mean_size": 33.3}, "r²SCAN-D4 against ωB97M-V": {"on_each_member's_sign": {"agree": 3, "disagree": 0}, "on_each_pair's_order": {"agree": 3, "disagree": 0}, "mean_difference": 0.827, "mean_absolute_difference_as_percent_of_the_mean_size": 6.7, "mean_absolute_difference_in_changes_between_members_as_percent_of_their_mean_size": 12.9}, "B2GP-PLYP-D3(BJ) against ωB97M-V": {"on_each_member's_sign": {"agree": 3, "disagree": 0}, "on_each_pair's_order": {"agree": 2, "disagree": 1}, "mean_difference": -0.453, "mean_absolute_difference_as_percent_of_the_mean_size": 5.5, "mean_absolute_difference_in_changes_between_members_as_percent_of_their_mean_size": 139.8}, "CCSD(T) against ωB97M-V": {"on_each_member's_sign": {"agree": 3, "disagree": 0}, "on_each_pair's_order": {"agree": 3, "disagree": 0}, "mean_difference": 0.307, "mean_absolute_difference_as_percent_of_the_mean_size": 2.5, "mean_absolute_difference_in_changes_between_members_as_percent_of_their_mean_size": 53.8}}}, {"quantity": "the threshold at 0 K of dissociative attachment, with the electron on what remains, in eV", "methods_and_checks": ["A threshold is the least energy that an electron has to bring for the parts at rest, with no barrier or resonance calculated, and a negative one means that the step gives out energy. Single points in PySCF, in a triple-zeta basis with diffuse functions (quadruple zeta for CCSD(T)), on ωB97X-D3(BJ) structures, with a shared spin–orbit shift and, unless the value is vertical, zero-point energy. A member may never have been made. Each ion has the lowest form that any start reached. Other isomers weren't searched for, and may lie lower. Thresholds of attachment aren't checked against measurements."], "members": [{"member": "e⁻ + FeO → Fe⁻ + O", "note": "ωB97M-V is 0.43 eV from CCSD(T) for this value, so the main value is unsure.", "ωB97M-V": 3.7, "PBE0-D3(BJ)": 3.9, "r²SCAN-D4": 4.48, "B2GP-PLYP-D3(BJ)": 3.3, "CCSD(T)": 4.14}, {"member": "e⁻ + FeOF → FeF⁻ + O", "note": "ωB97M-V is 0.48 eV from CCSD(T) for this value, so the main value is unsure. The quartet of FeOF lies too close to its sextet to be sure of its spin.", "ωB97M-V": 2.7, "PBE0-D3(BJ)": 2.97, "r²SCAN-D4": 3.51, "B2GP-PLYP-D3(BJ)": 3.1, "CCSD(T)": 3.19}, {"member": "e⁻ + FeOF2 → FeF2⁻ + O", "note": "ωB97M-V is 0.66 eV from CCSD(T) for this value, so the main value is unsure. CCSD(T) is unsure, since its triples move it by 0.68 eV for this value. Its own record has more doubts.", "ωB97M-V": 0.36, "PBE0-D3(BJ)": 0.75, "r²SCAN-D4": 1.68, "CCSD(T)": 1.02}]}]}